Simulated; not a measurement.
{"formula": "Na2CaIrCl8", "space_group": "P2/m", "property": "Bader charges", "method": {"name": "r²SCAN+rVV10, with Bader's analysis of the density", "program": "our DFT code", "known_error": "In our tests on over 100 crystals, our DFT code's and VASP's mean charges of an element differed by 0.01 e in the median, and by about 0.3 e at most, in perchlorates, where our DFT code's match a calculation with all the electrons."}, "notes": ["Sites are numbered by element in the order of the structure's list, and are given only where an element's atoms differ by 0.05 e or more.", "A Bader charge is not an oxidation state: in a salt it's usually smaller, and in an alloy it also counts how the atoms share the space.", "Our own script averages the atoms' charges, and gives any maximum of the density on a bond between two like atoms of a non-metal or metalloid to those atoms.", "The values leave out spin–orbit coupling.", "The remaining notes are on the crystal's structure and ground state.", "Without a U, the gap in r²SCAN+rVV10 of a compound with moments on an open d shell can be several times too narrow.", "The magnetic orders were compared without spin–orbit coupling, which is strong on Ir, and can change which is lowest.", "r²SCAN+rVV10 can choose the wrong magnetic order, or give one to a crystal that really has none."], "structure": {"cell": {"a": 5.931, "b": 7.94, "c": 6.291, "beta": 90.79}, "sites": [["Na", "2i", 0, 0.2515, 0], ["Ca", "1g", 0.5, 0, 0.5], ["Ir", "1h", 0.5, 0.5, 0.5], ["Cl", "2m", 0.232, 0, 0.1696], ["Cl", "2n", 0.2859, 0.5, 0.1899], ["Cl", "4o", 0.2693, 0.2895, 0.6406]], "relaxed_in": "r²SCAN+rVV10", "starting_structure": "a calculated one from the Alexandria database"}, "values": {"mean_charges_e": {"Na": 0.88, "Ca": 1.61, "Ir": 1.27, "Cl": -0.58}, "charges_of_unlike_sites_e": {"Cl1": -0.82, "Cl2": -0.47, "Cl3": -0.52}, "mean_basin_volumes_Å3": {"Na": 9.1, "Ca": 13.7, "Ir": 14.1, "Cl": 31.2}}, "ground_state": {"method": "r²SCAN+rVV10", "program": "our DFT code", "energy_above_hull_meV_per_atom": 72, "magnetic_order": "antiferromagnetic"}, "run_times": {"this_property": ["Our DFT code, r²SCAN+rVV10 single point with Bader charges (24 atoms, 168 k-points, spin-polarised): 2.0 min on 16 vCPUs (Intel Xeon)."]}}